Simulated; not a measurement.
{"formula": "SrBi2PuO8", "space_group": "Cmmm", "property": "magnetic ground state among collinear orders", "method": {"name": "r²SCAN", "program": "dft", "known_error": "On compounds of Ce, Yb and the actinides in our tests, it told rightly whether a magnet has a net moment or is an antiferromagnet in 29 of 41, and gave moments to 30 of 43 that have no magnetic order."}, "notes": ["The moments are spins alone, and a site's is that within a sphere whose radius is about 0.4 of its atom's shortest bond.", "A label such as O2 counts that element's sites, in the structure's order.", "The values with spin–orbit coupling rest on a further run, with no atom moved and the spins started along c. All the others leave it out. A small change in an actinide's spin doesn't show that the coupling matters little.", "A partly filled 5f shell has several states in r²SCAN, and a calculation can end in one that is up to 0.1 eV per atom above the lowest, with another gap and another ranking of the magnetic orders.", "The moments on plutonium are the spins alone, without the orbital moment, which opposes the spin and is usually as large or larger. The real moments on plutonium, and their order, may be quite different, or they may vanish.", "r²SCAN can give a metal moments that are too large, or that the real one lacks, and can choose the wrong order."], "caution": "Some of these results are doubtful; see the notes after them.", "structure": {"cell": {"a": 7.236, "b": 7.433, "c": 7.124}, "sites": [["Sr", "2a", 0, 0, 0], ["Bi", "4l", 0, 0.5, 0.2435], ["Pu", "2d", 0, 0, 0.5], ["O", "4i", 0, 0.3247, 0], ["O", "4j", 0, 0.2702, 0.5], ["O", "8o", 0.1884, 0, 0.2925]], "relaxed_in": "r²SCAN", "starting_structure": "a calculated one from the Alexandria database"}, "values": {"magnetic_order": "antiferromagnetic", "kind_of_order_is_decided_in_this_method": true, "net_moment_μB_per_formula_unit": 0.0, "site_moments_μB": {"Pu": [1.28, -1.28], "O2": [0.09, -0.09], "O3": [0.06, -0.06]}, "with_spin_orbit": {"sizes_of_spin_moments_μB": {"Pu": 1.16}}, "without_it_on_the_same_k_points": {"sizes_of_spin_moments_μB": {"Pu": 1.27}}, "list_of_orders": [{"order": "the ground state's order (spins opposed in all of the Pu–Pu pairs at 5.19 Å and all at 7.12 Å)", "energy_meV_per_magnetic_atom": -5.7}, {"order": "spins opposed in half of the Pu–Pu pairs at 5.19 Å and all at 7.12 Å", "energy_meV_per_magnetic_atom": -4.3}, {"order": "spins opposed in all of the Pu–Pu pairs at 5.19 Å and none at 7.12 Å", "energy_meV_per_magnetic_atom": -2.3}, {"order": "spins opposed in half of the Pu–Pu pairs at 5.19 Å and none at 7.12 Å", "energy_meV_per_magnetic_atom": -1.9}, {"order": "parallel spins", "energy_meV_per_magnetic_atom": 0}]}, "ground_state": {"method": "r²SCAN", "program": "dft", "energy_above_hull_meV_per_atom": 123}, "notes_on_the_results": {"notes": ["By their coarse meshes of k-points, the list's energies can be several meV off.", "Spins are opposed in all of the Pu–Pu pairs at 5.19 Å and in all at 7.12 Å.", "This is the lowest state found from seven collinear starts. The list's distances and energies, per Pu, are from rougher runs with fewer k-points, on the structure relaxed from parallel spins. With the full k-points, and relaxed only where that promised a gain, this state lies 6.4 meV per Pu below parallel spins. Relaxing this order promised next to no gain, so its structure is the one to which the parallel start relaxed. The list leaves out further states, from +3.3 up.", "r²SCAN puts the filled 5f levels of plutonium too high and the empty ones too low, which can close a gap. Such salts are usually insulators, so the real crystal may well have a gap."]}}